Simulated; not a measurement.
{"step": "Ru(Me-amd)2(CO)2* → Ru(Me-amd)2(CO)* + CO*", "covered_by": "H*, 8 in the cell, or 5.0 a nm²", "abbreviations": {"Me-amd": "N,N'-dimethylacetamidinate, C4H9N2"}, "face": "Ru(0001)", "about": "Part of a network of reactions for the thermal atomic layer deposition of Ru on itself. The slab was cut from the crystal at rev-vdW-DF2's lattice (a = 2.711, c = 4.276 Å), and is 6.4 Å thick, with its lowest 50% of atoms held. In rev-vdW-DF2's tests of this slab with Cl, CO and an adatom, a finer k-mesh than the energies' moved an energy of adsorption by up to 0.01 eV (0.5%), a wider cell (where the site was the same) by 0.01 eV (0.6%), and more held layers by 0.07 eV (3.3%), where the percentages are of those energies' mean size.", "method": "Plane-wave PAW DFT in our DFT code. rev-vdW-DF2 made the structures and vibrations, from starts that learned potentials proposed, and r²SCAN+rVV10, optB88-vdW and RPBE are single points on those structures. optB88-vdW is close kin to rev-vdW-DF2, so their agreement shows little. RPBE has no dispersion, so it binds large fragments too weakly, to the slab and to each other. A star marks what is adsorbed. Energies are electronic, with no zero-point energy unless they say so. PET-MAD ran with D3 dispersion. The slab is Ru100, with its lowest 50 atoms held, in a cell of 1.59 nm² by 27.5 Å, with a dipole correction. Its k-mesh is 2×2 shifted for structures and 3×3 shifted for energies, which are extrapolated from a Gaussian smearing of 0.2 eV. Each energy had a search for lower electronic states. rev-vdW-DF2's also tested for a magnet, and the other methods have spin only where it found one. In a bond or a structure the slab's atoms are marked (s) and the layer's (l), and z is from the slab's highest atom under the layer alone. Atoms count as bonded within 1.22 times the sum of their covalent radii plus 0.1 Å, and hollows of different stacking aren't told apart. Wavenumbers are with the slab held still, so by the reduced mass the stretch of a bond to one of its atoms is too low, by up to about half where that atom is much the lighter. The layer is held still too, so the stretch of a heavy atom's bond to one of its light atoms can be several times too low. The layer's copies are spectators, and whatever the equation names is added to them. Every structure has that same count, which stay whole on the slab but are arranged anew, and its energy is taken against the layer alone, as its own search arranged it, which needn't be the lowest way. What is added can squeeze the spectators into the rest of a small cell, which can cost more than on a wide face at this coverage. Only a metal atom that is added, bare or in a complex, may bond to spectators, and not if one of its ligands is their like. Any other bond to one counts as another species, and so as another step. Whether such a layer would form, or last at a process's temperature, isn't tested here. Each reactant and product is at its lowest found, in a cell of its own with the whole layer. But Ru(Me-amd)2(CO)2* was sought by landing the free molecule, so a lower form may lie behind a barrier. A path may pass through such a form, and the values still count from the given one.", "the_layer_alone_in_rev-vdW-DF2": {"copies_by_their_bonds": {"H to 3 Ru": 8}}, "search": "The learned potential PET-MAD began 18 scans and 40 guesses with the bonds half made, tried tops in 96 further arrangements of the spectators, and refined the lowest. A further search put DFT's top on the clean face among the spectators. Another search began from a low pose of Ru(Me-amd)2(CO)2* that DFT had relaxed. DFT tried only the lowest few paths, and a lower one may exist. Moves between sites, of the spectators too, are taken to be faster than the step.", "known_errors": ["Against 15 barriers of small molecules on Ru, Rh, Ir and NiAl, derived from measurements (three are those of functionals that match molecular beams, one of them RPBE), the mean absolute error was 0.41 eV (46% of the mean size) in rev-vdW-DF2, 0.50 (55%) in r²SCAN+rVV10, 0.35 (39%) in optB88-vdW and 0.16 (18%) in RPBE. On average rev-vdW-DF2 put the 7 from the gas 0.56 eV (77%) too low, the 5 splittings on the surface 0.29 eV (31%) too low and the 3 recombinations 0.28 eV (22%) too high. In rev-vdW-DF2, 29 differences between them of over 0.2 eV (0.87 on average) were 58% off, and 86% had the right sign. So rev-vdW-DF2 missed our pass mark (0.2 eV and 25%, with differences under 50% off and 85% right in sign). RPBE met it. Trends between faces are barely tested. No measured case had a halogen, a precursor or a large ligand, or was on Mo or a silicide.", "In all 26 whole reactions that were checked against tabulated enthalpies (of metal halides, carbonyls and RuO₄), all four methods put the way from the gaseous precursor to the film too far uphill, by a mean 1.6 to 1.9 eV a molecule (47% to 57% of the mean size). Their spread doesn't show this error, and how it's shared among the steps is unknown.", "That check is of clean faces. Among spectators only two values were checked, water's binding among O on Ru and CO's barrier to burning among O on Rh (with 0.44 of a layer, against the measured 0.5), and the mean absolute error was 0.18 eV (20% of the mean size) in rev-vdW-DF2, 0.33 (37%) in r²SCAN+rVV10, 0.18 (21%) in optB88-vdW and 0.27 (30%) in RPBE. These are too few for a pass.", "A lower arrangement may exist. A fragment that is no step's reactant has seldom had such a start.", "Of 161 random states and tops on covered faces, a search twice as long from another seed found one lower by over 0.1 eV for 29 (18%), by 1.12 eV at most, and only a higher one for 25. It found one for 1 of the 2 that had none.", "In 14 random cases with no spin in the narrower cells, VASP's r²SCAN+rVV10 gave the saddles' heights over their two ends within 0.008 eV of this program's on average (1.0% of their mean size), and 0.04 eV at worst."], "outcome": "The top is a saddle that was converged on DFT's forces, with a negative curvature along its mode. DFT relaxations from its two sides gave the structures before and after it. Those could stop at 0.05 eV/Å, so either may be a shelf and no true minimum.", "top_above_the_reactants_eV": {"covered": {"rev-vdW-DF2": 0.26, "r²SCAN+rVV10": 0.28, "optB88-vdW": 0.27, "RPBE": 0.26, "range": "0.02 eV, 7% of their mean size (0.02 eV without RPBE)"}, "clean": {"rev-vdW-DF2": 0.25, "r²SCAN+rVV10": 0.33, "optB88-vdW": 0.25, "RPBE": 0.36}}, "top_above_the_free_molecule_eV": {"covered": {"rev-vdW-DF2": -4.27, "r²SCAN+rVV10": -5.04, "optB88-vdW": -4.16, "RPBE": -0.25, "range": "4.79 eV, 140% of their mean size (0.88 eV without RPBE)", "signs": "agree"}, "clean": {"rev-vdW-DF2": -4.47, "r²SCAN+rVV10": -5.19, "optB88-vdW": -4.36, "RPBE": -0.43}}, "rise_of_the_top_from_the_clean_face_eV": {"rev-vdW-DF2": 0.2, "r²SCAN+rVV10": 0.16, "optB88-vdW": 0.2, "RPBE": 0.18, "range": "0.04 eV, 22% of their mean size (0.04 eV without RPBE)", "signs": "agree"}, "entrance": "PET-MAD pressed the molecule through the layer onto the slab and lifted it off in several ways, and DFT relaxed only the highest point of the lowest one or two, with the height of its centre held and springs that keep its bonds from stretching far, which can raise it. A point whose layer then moved by over 0.8 Å is passed over, so the easiest way in may be lower. It lay 2.2 Å from the slab, and at -0.94 eV against the free molecule in rev-vdW-DF2. So no clear barrier over the gas was seen, but the potential may hide one further in.", "rates": {"about": "By transition-state theory, at kT/h over the highest in free energy of the top and the two sides, with no tunnelling, diffusion or count of equivalent paths. Where two fragments meet, a constant is per site, and is to be multiplied by both coverages. The adsorbate's atoms vibrate harmonically on a rigid slab, with imaginary modes and those under 50 cm⁻¹ raised to that, which understates the entropy of what is loosely bound. They leave out the layer's own vibrations and the entropy of its arrangements. The products apart have no energy here, so no rise to them is counted.", "°C": [200, 300, 400], "forward": {"rev-vdW-DF2_zero_point_change_to_the_top_eV": -0.04, "rev-vdW-DF2_prefactor_over_the_top_at_300_°C_per_s": "1.8e+13", "log10_rate_constant_per_s": {"rev-vdW-DF2": [10.9, 11.4, 11.7], "r²SCAN+rVV10": [10.6, 11.1, 11.5], "optB88-vdW": [10.7, 11.2, 11.6], "RPBE": [10.9, 11.4, 11.7], "range": [0.3, 0.3, 0.2], "range_without_RPBE": [0.3, 0.3, 0.2]}}, "from_the_gas": {"about": "Of an ideal gas that is trapped at every collision, and then either leaves or takes this step, on 15 sites a nm². It assumes a free way to where the path begins, which may be a ready hole in the layer, so the real chance may be orders of magnitude lower.", "collisions_per_site_and_s_at_10_Pa": [4500.0, 4100.0, 3700.0], "log10_chance_per_collision_if_the_way_in_is_free": {"rev-vdW-DF2": [0.0, 0.0, 0.0], "r²SCAN+rVV10": [0.0, 0.0, 0.0], "optB88-vdW": [0.0, 0.0, 0.0], "RPBE": [-8.8, -9.3, -9.5], "range": [8.8, 9.3, 9.5], "range_without_RPBE": [0.0, 0.0, 0.0]}}}, "in_rev-vdW-DF2": {"apart": {"Ru(Me-amd)2(CO)2*": "Ru to 2 Ru; N to 1 Ru (×3); H to 1 Ru; N to 2 Ru; C to 1 Ru"}, "along_the_path": {"before": {"eV_against_the_top_on_the_structures_mesh": -0.24, "parting_Ru1–C34_Å": 2.03, "bonded": "Ru to 2 Ru; N to 1 Ru (×3); H to 1 Ru; N to 2 Ru; C to 1 Ru"}, "top": {"eV_against_the_top_on_the_structures_mesh": 0.0, "parting_Ru1–C34_Å": 2.65, "bonded": "Ru to 2 Ru; N to 1 Ru (×3); H to 1 Ru; N to 2 Ru; C to 2 Ru"}, "after": {"eV_against_the_top_on_the_structures_mesh": -0.23, "parting_Ru1–C34_Å": 3.07, "bonded": "Ru to 3 Ru; N to 1 Ru (×3); H to 1 Ru; N to 2 Ru; C to 3 Ru"}}, "at_the_top": {"bonds_to_the_slab_Å": {"Ru1–Ru(s)": [2.75, 2.78], "N6–Ru(s)": [2.11], "N12–Ru(s)": [2.16], "H18–Ru(s)": [1.95], "N21–Ru(s)": [2.16, 2.21], "N27–Ru(s)": [2.14], "C34–Ru(s)": [1.92, 2.34]}, "own_bonds_Å": {"C2–N6": 1.47, "N6–C7": 1.33, "C7–C8": 1.51, "Ru1–N12": 2.15, "C7–N12": 1.4, "N12–C13": 1.48, "C17–N21": 1.47, "Ru1–C22": 2.1, "N21–C22": 1.43, "C22–C23": 1.51, "Ru1–N27": 2.15, "C22–N27": 1.39, "N27–C28": 1.47, "Ru1–C32": 1.84, "C32–O33": 1.17, "C34–O35": 1.19}, "bader_charge_e": -1.02, "bader_charges_e": {"Ru1": 0.66, "C2": 0.31, "N6": -1.07, "C7": 0.89, "C8": 0.02, "N12": -1.03, "C13": 0.3, "C17": 0.31, "N21": -0.97, "C22": 0.63, "C23": 0.03, "N27": -1.01, "C28": 0.32, "C32": 0.83, "O33": -1.14, "C34": 0.66, "O35": -1.11}, "work_function_eV": {"the_layer_alone": 5.3, "with_it": 4.22}, "wavenumbers_cm-1": "164i 53 58 63 76 90 97 101 115 123 139 147 153 165 173 185 203 210 219 223 233 247 262 266 287 294 295 333 370 389 399 402 404 432 446 470 489 498 507 516 539 545 559 593 599 763 778 915 939 988 998 1004 1007 1037 1058 1070 1078 1080 1084 1090 1093 1109 1125 1212 1270 1303 1313 1348 1357 1363 1386 1388 1392 1396 1401 1407 1411 1419 1419 1426 1434 1450 1460 1464 1504 1746 1892 2627 2880 2891 2902 2920 2930 2932 2938 2955 2959 2972 3000 3001 3001 3035 3041 3070 3087", "to_the_nearest_spectators_Å": ["H31–H(l) 2.60", "H3–H(l) 2.66", "H16–H(l) 2.73"], "structure_Å": "Ru1 0.00 0.00 2.39; C2 -3.73 2.53 2.87; H3 -4.59 2.33 2.21; H4 -3.84 1.88 3.75; H5 -3.80 3.58 3.18; N6 -2.48 2.28 2.13; C7 -1.35 2.28 2.83; C8 -1.38 2.66 4.30; H9 -0.49 2.31 4.83; H10 -1.43 3.76 4.39; H11 -2.25 2.24 4.81; N12 -0.12 2.14 2.19; C13 1.00 2.87 2.84; H14 1.93 2.60 2.32; H15 1.14 2.60 3.89; H16 0.85 3.96 2.75; C17 -3.36 -0.79 2.47; H18 -4.01 -0.12 1.85; H19 -3.03 -0.12 3.29; H20 -4.01 -1.59 2.85; N21 -2.19 -1.34 1.76; C22 -1.17 -1.72 2.69; C23 -1.61 -2.32 4.01; H24 -2.10 -3.29 3.81; H25 -0.76 -2.49 4.67; H26 -2.32 -1.68 4.54; N27 0.02 -2.13 2.10; C28 0.97 -2.91 2.90; H29 1.08 -2.52 3.92; H30 1.96 -2.86 2.42; H31 0.67 -3.97 2.93; C32 0.74 0.01 4.07; O33 1.19 0.02 5.15; C34 2.55 -0.06 1.65; O35 3.28 -0.01 2.59; Ru(s) -1.39 -0.28 -0.01; Ru(s) 1.47 -0.22 0.08; Ru(s) -2.66 2.16 0.03; Ru(s) 0.03 2.14 0.04; Ru(s) -4.06 -0.21 -0.09; Ru(s) -2.64 -2.53 0.02; Ru(s) 0.06 -2.55 0.00; Ru(s) 4.16 -0.24 -0.03; H(l) 0.08 -5.67 1.06; H(l) -6.75 1.31 1.05; H(l) 1.39 6.03 1.05"}}, "run_times": ["a search for a fragment's layers with the learned potential PET-MAD (138 atoms): 2,236 s on 16 vCPUs (AMD EPYC).", "anneals by molecular dynamics, and relaxations with a learned potential, and not DFT (108 atoms): 97 s on one shared H100.", "relaxations with a learned potential, and not DFT (108 atoms): 1 s on one shared H100.", "rev-vdW-DF2 relaxation of a slab in our DFT code, 5 runs (108 atoms): 61 to 160 s each on 16 vCPUs (AMD EPYC, Intel Xeon).", "rev-vdW-DF2 single point on a slab in our DFT code, with a search for lower electronic states, 4 runs (108 to 143 atoms): 52 to 1,032 s each on 16 vCPUs (AMD EPYC).", "a search for a fragment's poses with the learned potential PET-MAD (135 atoms): 962 s on 16 vCPUs (AMD EPYC).", "a search for a step's saddles with the learned potential PET-MAD, 4 runs (135 to 143 atoms): 600 to 4,323 s each on 16 vCPUs (AMD EPYC, Intel Xeon).", "a search for a fragment's poses among spectators with the learned potential PET-MAD (143 atoms): 1,632 s on 16 vCPUs (AMD EPYC).", "rev-vdW-DF2 search for a saddle and its ends in our DFT code, with the learned potential PET-MAD choosing the steps, 2 runs (143 atoms): 2,145 to 3,561 s each on 16 vCPUs (AMD EPYC, Intel Xeon).", "r²SCAN+rVV10 single point on a slab in our DFT code, with a search for lower electronic states, 2 runs (108 to 143 atoms): 416 to 528 s each on 16 vCPUs (AMD EPYC).", "optB88-vdW single point on a slab in our DFT code, with a search for lower electronic states, 2 runs (108 to 143 atoms): 87 to 380 s each on 16 vCPUs (AMD EPYC, Intel Xeon).", "RPBE single point on a slab in our DFT code, with a search for lower electronic states, 2 runs (108 to 143 atoms): 66 to 425 s each on 16 vCPUs (AMD EPYC, Intel Xeon).", "rev-vdW-DF2 force constants of an adsorbate by finite differences in our DFT code, 6 runs (143 atoms): 1,186 to 2,898 s each on 16 vCPUs (AMD EPYC, Intel Xeon)."]}